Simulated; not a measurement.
{"material": "amorphous SiO₂/largely crystalline HfO₂ with an oxide layer of 75% Tc and 25% Ba", "family": "dipole layers between amorphous silica and largely crystalline hafnia", "design": {"dopant": "Tc", "codopant": "Ba", "share": 25}, "added_cations_1e14_per_cm2": {"Ba": 1.81, "Tc": 5.44}, "method": "Learned potentials made this structure. NEP89 quenched the two films, and PET-MAD relaxed them, and then, with every mass set to 25 u, melted the middle of the stack at 5000 K, held it at 3200 K for 4.5 ps, cooled it to 1400 K in 9 ps and then to 100 K, and relaxed it. r²SCAN at 500 eV (PAW, Γ point, dipole correction) then relaxed it for up to 12 steps, towards 0.12 eV/Å. Atoms tagged 0 stayed where the potentials put them, and those tagged 2 moved as one body. The undoped stacks' and crystalline oxides' values were calculated beforehand in the DFT code, with the same PAW files. A threshold shift is the vacuum step of a blank, which is the same stack with a layer of HfO₂, less this stack's. In trials with Tc alone, no chain of bonds joined the silica to the hafnia in 8 of 11 cells. The shift of such a cell is that of two separate faces with the oxide between them, and not of a bonded gate stack.", "check_against_measurements": "This method missed its check: for six elements, differences between mean shifts were 0.32 V off, where 0.25 was allowed and predicting no change gives 0.44. That supports a large change's direction, and not its size. The other quantities are unchecked. No measured shift was compared for Ba. No measured shift was compared for Tc.", "limits": "There is no silicon channel, gate metal or fixed charge, and the layer was put at the interface by hand. The potentials have no explicit long-range electrostatics. PET-MAD's energies favour large dipoles more than r²SCAN's do, so it probably exaggerates differences between layers. The slab's free faces can set its gap. The melt's height is fixed by an assumed volume for each oxide, which the added thickness mostly repeats.", "note": "This is one small glass. Its step scatters from glass to glass by 0.6 to 1.2 V, depending on the layer, so only the mean of many is a prediction. A state's shares are as the DFT code divides it among the atoms, and another division would give other shares.", "zero_of_the_shifts": "The blank only adds HfO₂ to HfO₂, which should shift nothing, yet its vacuum step lies 0.26 ± 0.05 V from that of the stack with no layer, for an unknown cause. So the zero of these shifts is unsure by about that much, and those from the blank were mostly more negative than the measured ones.", "r2SCAN": {"vacuum_step_hafnia_less_silica_eV": -0.396, "slab_gap_eV": 1.597, "highest_filled_state_shares": {"O": 0.94, "Si": 0.0, "Hf": 0.06, "Ba": 0.0, "Tc": 0.0}, "lowest_empty_state_shares": {"O": 0.48, "Si": 0.0, "Hf": 0.01, "Ba": 0.01, "Tc": 0.5}, "threshold_shift_V": -0.974, "largest_force_left_eV_per_angstrom": 0.424, "dopants": {"Ba": {"effective_coordination_number": 6.2, "oxygen_bond_angstrom": 2.763, "share_of_its_oxygens_on_Si": 0.23, "share_of_its_oxygens_on_Hf": 0.38}, "Tc": {"effective_coordination_number": 3.91, "oxygen_bond_angstrom": 1.716, "share_of_its_oxygens_on_Si": 0.04, "share_of_its_oxygens_on_Hf": 0.38}}, "Si_O_Si_bridges": 47, "oxygens_on_one_Si": 2, "O_O_bonds": 0}, "structure_from_the_learned_potentials": {"cell_angstrom": [10.5, 10.5, 32.0], "elements": "O O Si O O O O Si Si O O Si O O O Si O O Si Si Si O O Si O O O Si O O Si Si O O O O O Si Si O O O Si Si O O Si O O Si O O O O O O O O O Si O Si Si O O O O Si Si O O Si Hf O O O Hf Hf O O O Hf O Hf O Hf Hf O O Hf Hf O O O O Hf O O O O Hf Hf O Hf Hf O O O O O O O O O Hf Hf Hf Hf O O O O O Hf O O Hf O O O O Hf O O O Hf Hf O O O Hf O O O Ba O O Tc O O Tc O O O O Tc O O Tc O O Ba O O O O O Tc Tc O O O O O O", "tags": "1000101110101100011011011111001100111011010100010001010111100101000010001122121211112122222221222112121221121122111212221221111111121222112212211111111111111111111111111111111", "positions_angstrom": [[9.786, 2.193, 11.044], [0.514, 7.755, 8.182], [7.578, 5.099, 6.221], [5.448, 2.96, 7.575], [0.004, 10.055, 10.937], [6.96, 9.418, 6.004], [9.616, 8.054, 12.651], [8.6, 3.094, 11.611], [2.599, 0.577, 9.581], [1.35, 4.02, 5.636], [1.385, 9.533, 13.034], [0.034, 3.964, 6.621], [1.255, 1.454, 9.587], [4.128, 9.288, 12.85], [3.249, 5.728, 5.867], [6.077, 6.374, 8.474], [7.47, 6.648, 5.647], [10.049, 5.825, 10.057], [10.32, 0.956, 10.158], [3.808, 7.034, 6.631], [5.96, 3.398, 10.759], [7.563, 3.525, 10.436], [5.039, 7.69, 5.802], [7.9, 0.506, 12.489], [4.31, 8.261, 17.849], [5.769, 1.76, 10.675], [6.686, 10.014, 13.009], [5.408, 6.105, 11.494], [6.71, 7.757, 7.908], [0.316, 5.029, 7.812], [6.445, 0.402, 9.995], [2.699, 9.502, 12.089], [4.504, 6.445, 8.005], [2.979, 3.756, 7.708], [1.081, 4.233, 14.246], [2.944, 0.281, 11.129], [9.316, 4.502, 12.184], [4.164, 3.02, 8.532], [0.148, 5.142, 11.406], [9.303, 0.079, 13.148], [4.05, 3.232, 5.384], [2.024, 6.168, 9.559], [5.555, 2.891, 5.968], [10.323, 9.452, 12.475], [9.461, 0.794, 8.815], [3.743, 1.508, 8.94], [9.966, 0.881, 7.285], [5.619, 9.604, 10.612], [0.534, 10.145, 6.973], [2.902, 4.169, 6.116], [2.411, 9.718, 8.712], [6.129, 6.312, 10.062], [6.595, 4.036, 5.456], [5.881, 4.591, 11.953], [0.008, 2.388, 7.008], [7.85, 0.303, 10.846], [5.96, 7.453, 12.318], [3.809, 6.092, 11.527], [2.51, 8.269, 11.06], [0.559, 6.25, 8.823], [9.084, 4.483, 6.055], [5.596, 9.095, 12.185], [1.488, 8.949, 7.626], [4.725, 3.874, 9.804], [8.576, 0.774, 6.475], [6.12, 1.372, 5.793], [6.996, 5.216, 7.756], [7.029, 0.372, 6.73], [2.396, 6.686, 11.055], [2.605, 8.134, 6.74], [6.599, 0.377, 8.354], [6.583, 7.89, 6.283], [3.62, 3.743, 22.066], [8.304, 5.177, 23.036], [6.659, 5.5, 26.608], [1.74, 0.252, 24.802], [10.362, 3.918, 22.638], [2.851, 8.999, 25.084], [0.299, 0.314, 18.13], [9.517, 3.75, 24.604], [0.254, 3.115, 18.397], [4.85, 7.068, 22.554], [5.824, 5.562, 14.78], [10.416, 9.103, 19.476], [4.217, 2.002, 26.572], [5.541, 5.473, 19.762], [0.265, 0.248, 26.189], [4.27, 0.252, 24.608], [9.466, 2.001, 26.563], [2.854, 2.002, 25.093], [8.101, 5.499, 25.08], [9.464, 5.504, 26.559], [6.66, 8.995, 26.609], [8.028, 2.12, 23.057], [1.408, 2.0, 26.616], [5.516, 0.246, 26.193], [4.268, 3.749, 24.609], [8.668, 9.069, 22.94], [0.177, 1.743, 22.826], [6.986, 3.747, 24.801], [7.313, 3.788, 21.931], [5.514, 7.247, 26.186], [3.41, 5.61, 22.94], [5.515, 3.748, 26.194], [8.103, 1.999, 25.086], [0.475, 5.838, 22.572], [3.524, 3.545, 13.149], [1.737, 3.75, 24.803], [5.464, 2.495, 22.167], [8.344, 1.628, 17.953], [9.515, 7.248, 24.597], [6.987, 0.248, 24.799], [0.066, 10.399, 21.06], [10.282, 1.977, 15.94], [4.796, 0.5, 22.183], [0.262, 3.75, 26.192], [7.137, 0.344, 19.2], [2.851, 5.501, 25.086], [1.407, 5.502, 26.61], [9.519, 0.253, 24.601], [1.376, 8.963, 23.039], [4.265, 7.247, 24.602], [6.66, 1.996, 26.612], [1.565, 0.36, 22.436], [1.213, 3.869, 11.377], [7.84, 0.886, 20.845], [9.03, 0.511, 22.387], [6.7, 3.986, 20.01], [5.516, 5.153, 17.629], [9.197, 3.663, 21.135], [5.398, 10.294, 20.136], [0.262, 7.249, 26.184], [1.835, 8.503, 19.414], [1.734, 7.25, 24.792], [4.217, 8.997, 26.559], [8.101, 8.998, 25.078], [3.712, 9.01, 19.717], [5.971, 5.595, 21.864], [6.985, 7.249, 24.791], [1.409, 8.996, 26.609], [10.332, 7.677, 22.687], [9.466, 9.0, 26.554], [4.215, 5.502, 26.564], [3.08, 1.716, 22.943], [8.255, 6.529, 13.907], [3.718, 2.081, 20.275], [1.167, 6.239, 12.057], [6.027, 4.451, 16.061], [3.831, 7.261, 15.236], [7.798, 2.159, 12.707], [3.081, 7.608, 16.698], [1.863, 8.725, 16.389], [3.201, 2.94, 17.724], [3.834, 4.649, 20.267], [3.11, 10.249, 21.277], [3.985, 1.756, 18.614], [3.237, 0.228, 18.301], [5.14, 3.072, 15.7], [8.407, 6.853, 18.087], [10.039, 7.53, 18.057], [7.75, 7.097, 16.526], [1.23, 5.443, 19.768], [5.686, 1.673, 18.178], [1.692, 3.674, 21.698], [4.382, 7.343, 20.594], [7.685, 4.075, 16.035], [5.204, 9.078, 22.684], [10.054, 1.794, 17.589], [1.861, 3.33, 13.053], [7.125, 6.992, 19.273], [8.799, 5.224, 18.188], [10.001, 7.648, 20.74], [1.498, 1.712, 13.286], [2.408, 6.171, 17.355], [8.383, 9.386, 18.834]]}, "structure_after_r2SCAN": {"cell_angstrom": [10.5, 10.5, 32.0], "elements": "O O Si O O O O Si Si O O Si O O O Si O O Si Si Si O O Si O O O Si O O Si Si O O O O O Si Si O O O Si Si O O Si O O Si O O O O O O O O O Si O Si Si O O O O Si Si O O Si Hf O O O Hf Hf O O O Hf O Hf O Hf Hf O O Hf Hf O O O O Hf O O O O Hf Hf O Hf Hf O O O O O O O O O Hf Hf Hf Hf O O O O O Hf O O Hf O O O O Hf O O O Hf Hf O O O Hf O O O Ba O O Tc O O Tc O O O O Tc O O Tc O O Ba O O O O O Tc Tc O O O O O O", "tags": "1000101110101100011011011111001100111011010100010001010111100101000010001122121211112122222221222112121221121122111212221221111111121222112212211111111111111111111111111111111", "positions_angstrom": [[9.796, 2.21, 11.028], [0.514, 7.755, 8.182], [7.578, 5.099, 6.221], [5.448, 2.96, 7.575], [0.03, 10.072, 10.919], [6.96, 9.418, 6.004], [9.635, 8.045, 12.567], [8.619, 3.097, 11.639], [2.597, 0.579, 9.576], [1.35, 4.02, 5.636], [1.392, 9.521, 13.022], [0.034, 3.964, 6.621], [1.259, 1.468, 9.569], [4.147, 9.347, 12.845], [3.249, 5.728, 5.867], [6.077, 6.374, 8.474], [7.47, 6.648, 5.647], [10.056, 5.814, 10.057], [10.326, 0.97, 10.151], [3.808, 7.034, 6.631], [5.956, 3.408, 10.788], [7.57, 3.55, 10.486], [5.039, 7.69, 5.802], [7.919, 0.501, 12.484], [4.074, 8.271, 17.478], [5.798, 1.771, 10.664], [6.705, 10.012, 12.998], [5.401, 6.115, 11.496], [6.71, 7.757, 7.908], [0.316, 5.029, 7.812], [6.463, 0.414, 9.995], [2.712, 9.502, 12.092], [4.504, 6.445, 8.005], [2.979, 3.756, 7.708], [2.001, 4.229, 14.059], [2.919, 0.281, 11.123], [9.381, 4.479, 12.217], [4.164, 3.02, 8.532], [0.17, 5.135, 11.403], [9.322, 0.06, 13.128], [4.05, 3.232, 5.384], [2.025, 6.186, 9.554], [5.555, 2.891, 5.968], [10.34, 9.446, 12.445], [9.461, 0.794, 8.815], [3.743, 1.508, 8.94], [9.966, 0.881, 7.285], [5.622, 9.627, 10.599], [0.534, 10.145, 6.973], [2.902, 4.169, 6.116], [2.411, 9.718, 8.712], [6.119, 6.307, 10.059], [6.595, 4.036, 5.456], [5.89, 4.615, 11.968], [0.008, 2.388, 7.008], [7.869, 0.306, 10.842], [5.941, 7.486, 12.278], [3.8, 6.046, 11.522], [2.557, 8.26, 11.068], [0.559, 6.25, 8.823], [9.084, 4.483, 6.055], [5.598, 9.124, 12.168], [1.488, 8.949, 7.626], [4.745, 3.876, 9.793], [8.576, 0.774, 6.475], [6.12, 1.372, 5.793], [6.996, 5.216, 7.756], [7.029, 0.372, 6.73], [2.4, 6.682, 11.06], [2.605, 8.134, 6.74], [6.599, 0.377, 8.354], [6.583, 7.89, 6.283], [3.64, 3.791, 21.826], [8.393, 5.251, 22.769], [6.758, 5.561, 26.358], [1.839, 0.313, 24.552], [10.385, 3.931, 22.361], [2.95, 9.06, 24.834], [0.301, 0.471, 17.927], [9.616, 3.811, 24.354], [0.346, 3.268, 18.233], [4.843, 7.153, 22.274], [5.571, 5.869, 14.616], [10.406, 9.172, 19.223], [4.316, 2.063, 26.322], [5.565, 5.57, 19.531], [0.364, 0.309, 25.939], [4.369, 0.314, 24.358], [9.564, 2.062, 26.314], [2.953, 2.062, 24.843], [8.2, 5.56, 24.83], [9.563, 5.565, 26.31], [6.76, 9.056, 26.359], [8.121, 2.225, 22.799], [1.507, 2.061, 26.366], [5.615, 0.307, 25.943], [4.366, 3.81, 24.359], [8.701, 9.11, 22.715], [0.219, 1.794, 22.559], [7.085, 3.808, 24.551], [7.346, 3.886, 21.68], [5.613, 7.308, 25.936], [3.459, 5.661, 22.684], [5.614, 3.809, 25.944], [8.202, 2.06, 24.836], [0.514, 5.885, 22.245], [3.779, 2.888, 12.402], [1.836, 3.811, 24.553], [5.506, 2.616, 21.908], [8.387, 1.84, 18.104], [9.614, 7.309, 24.347], [7.086, 0.309, 24.549], [-0.001, 10.49, 20.79], [10.027, 2.177, 15.849], [4.832, 0.601, 21.803], [0.361, 3.81, 25.942], [7.098, 0.396, 19.019], [2.95, 5.562, 24.836], [1.506, 5.563, 26.36], [9.618, 0.314, 24.351], [1.339, 9.006, 22.731], [4.364, 7.308, 24.352], [6.759, 2.057, 26.362], [1.583, 0.41, 22.171], [1.268, 3.885, 11.283], [7.51, 0.698, 20.837], [9.021, 0.543, 22.162], [6.729, 4.092, 19.76], [5.428, 5.23, 17.382], [9.211, 3.673, 20.857], [5.304, 10.308, 19.71], [0.361, 7.31, 25.934], [1.773, 8.524, 19.127], [1.833, 7.311, 24.542], [4.316, 9.058, 26.309], [8.2, 9.059, 24.828], [3.654, 9.036, 19.42], [6.048, 5.756, 21.599], [7.084, 7.31, 24.541], [1.508, 9.057, 26.359], [10.32, 7.696, 22.408], [9.565, 9.061, 26.304], [4.314, 5.563, 26.314], [3.146, 1.742, 22.662], [8.19, 6.63, 13.899], [3.879, 2.094, 20.028], [1.174, 6.233, 12.056], [5.883, 4.648, 15.772], [3.386, 7.378, 14.865], [7.826, 2.148, 12.722], [2.757, 7.709, 16.388], [1.566, 8.881, 16.179], [3.264, 2.996, 17.516], [3.887, 4.691, 20.035], [3.081, 10.321, 20.938], [4.032, 1.766, 18.346], [3.184, 0.3, 18.024], [5.057, 3.248, 15.351], [8.215, 7.241, 17.834], [9.925, 7.736, 17.724], [7.531, 7.589, 16.299], [1.283, 5.572, 19.582], [5.713, 1.649, 17.826], [1.721, 3.706, 21.422], [4.279, 7.374, 20.32], [7.57, 4.402, 15.621], [5.128, 9.177, 22.334], [10.031, 1.97, 17.513], [2.151, 3.169, 12.758], [6.907, 7.266, 19.03], [8.519, 5.589, 17.841], [9.944, 7.723, 20.45], [1.398, 1.736, 13.192], [2.082, 6.267, 17.023], [8.316, 9.435, 18.577]]}, "run_times": ["melt and quench of 2 cells with the learned potential PET-MAD, 64 runs (175 atoms): 2,248 to 10,662 s each on 4 vCPUs (AMD EPYC, Intel Xeon).", "r²SCAN relaxation, 127 runs (175 atoms): 218 to 2,602 s each on 16 vCPUs (AMD EPYC, Intel Xeon).", "HSE06 single point, 2 runs (175 atoms): 895 to 1,028 s each on 16 vCPUs (AMD EPYC)."]}